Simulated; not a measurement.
{"formula": "ZnGeF4", "space_group": "P-1", "property": "refractive index and optical absorption", "method": {"name": "r²SCAN+rVV10 by independent particles, moved to HSE06's gap, without excitons, local fields, phonons or spin–orbit coupling", "program": "dft", "known_error": "In our tests on 54 crystals with direct gaps over 1.2 eV, it missed the refractive index measured below the gap by 3% on average, while Abbe numbers were about a quarter too high, and absorption near the edge was often only half the measured."}, "notes": ["Local fields would lower the index and the absorption most for light polarised perpendicular to its layers. In our tests on four layered semiconductors, that index less the one within the layers was 0.2 to 0.6 too high, so a large birefringence may be half the real one, and a small one many times too small or of the wrong sign.", "The onsets rest on HSE06's gap, which is too narrow in such halides, and leave out excitons, which lower a real edge and so take back part of that error. In our tests on five, that gap lay from 1.5 eV under the measured edge of absorption to 0.3 above it.", "Coordinates of k are in the reciprocal axes of the conventional cell.", "The remaining notes are on the crystal's structure and ground state.", "The gap of a halide in r²SCAN+rVV10 is typically 25 to 35% too narrow, by our tests."], "structure": {"cell": {"a": 4.993, "b": 5.14, "c": 7.16, "alpha": 68.87, "beta": 66.49, "gamma": 85.5}, "sites": [["Zn", "1a", 0, 0, 0], ["Zn", "1e", 0.5, 0.5, 0], ["Ge", "2i", 0.2126, 0.7075, 0.5902], ["F", "2i", -0.0219, 1.0226, 0.287], ["F", "2i", 0.1668, 0.4464, 0.3099], ["F", "2i", 0.2179, 0.4126, 0.8584], ["F", "2i", 0.3863, 0.8674, 0.9058]], "relaxed_in": "r²SCAN+rVV10", "starting_structure": "a calculated one from the Alexandria database"}, "values": {"refractive_index_at_long_wavelengths": 1.67, "electronic_permittivity": 2.77, "refractive_index_at_589_nm": 1.69, "refractive_index_at_589_nm_by_polarisation": {"at 52° from c": 1.66, "at 32° from a": 1.69, "at 28° from b": 1.73}, "birefringence_at_long_wavelengths": 0.064, "birefringence_at_589_nm": 0.073, "abbe_number": 37, "onset_of_direct_absorption_at_1_per_μm_eV": 5.65, "onset_above_band_gap_eV": 0.36, "onset_of_direct_absorption_at_10_per_μm_eV": 5.96, "direct_absorption_at_589_nm_per_μm": 0, "efficiency_of_an_ideal_solar_cell_0.5_μm_thick_by_direct_absorption_percent": 0.0}, "ground_state": {"method": "r²SCAN+rVV10", "program": "dft", "energy_above_hull_meV_per_atom": 76, "magnetic_order": "none"}, "notes_on_the_results": {"notes": ["Every transition is moved up by 0.92 eV, which makes the least direct gap 5.28 eV, as in HSE06. That is also its band gap.", "The transition across r²SCAN+rVV10's least direct gap, at the zone-boundary point k = (0, 0, 0.5), is forbidden or nearly so: its Kane energy 2|p|²/m is under 0.01 eV. The first transition at that point whose mean Kane energy is 1 eV or more lies 1.02 eV higher.", "Direct absorption that is under 1 per μm, but can still matter in a thick piece, begins at the least direct gap of 5.28 eV.", "Some polarisation reaches 1 per μm at 5.45 eV, and at 6.18 eV all of them do, a spread of 0.73 eV. The first polarisation lies at 52° from a and the last at 29° from c, 72° apart.", "Up to 12 eV, the mean ε₂, smoothed, has peaks of 4.3 at 6.5 eV and 2.3 at 8.3 eV."]}, "run_times": {"this_property": ["HSE06 single point with band energies (12 atoms, 45 k-points, bands at 7 k-points): 26 s on 16 vCPUs (AMD EPYC).", "r²SCAN+rVV10 single point with independent-particle optics, 2 runs (12 atoms, 120 k-points): 20 s (1 k-point for the optics, 21 empty bands) and 69 s (35 empty bands) on 16 vCPUs (AMD EPYC).", "Together these used 31 vCPU-minutes."]}}